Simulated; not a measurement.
{"formula": "Sr3Ta2O8", "space_group": "C2/c", "property": "band gap", "method": {"name": "HSE06, without phonons or spin–orbit coupling, but for the values that name the coupling", "program": "dft"}, "notes": ["HSE06's band edges were sought on its k-mesh, at points where the ground state's bands lie at or near their edges, and where its own levels pointed to a narrower gap. So a place that symmetry doesn't fix is usually taken from those bands, and is only rough.", "The change that spin–orbit coupling makes to the gap is from HSE06 made self-consistent with it.", "Coordinates of k are in the reciprocal axes of the conventional cell."], "caution": "The crystal's structure or ground state is in some doubt; see the notes after the results.", "structure": {"cell": {"a": 9.883, "b": 9.081, "c": 9.608, "beta": 112.71}, "sites": [["Sr", "4e", 0, 0.2392, 0.25], ["Sr", "8f", 0.1845, 0.0535, 0.0028], ["Ta", "8f", 0.0669, 0.3571, 0.6227], ["O", "8f", -0.0468, 0.4498, 0.0867], ["O", "8f", 0.0554, 0.1774, 0.521], ["O", "8f", 0.1199, 0.2914, 0.846], ["O", "8f", 0.231, 0.0882, 0.2969]], "relaxed_in": "r²SCAN", "starting_structure": "a calculated one from the Materials Project"}, "values": {"band_gap_eV": 5.62, "gap_type": "direct", "valence_top_at": "near k = (0, 0.43, 0)", "conduction_bottom_at": "near k = (0, 0.43, 0)", "least_direct_gap_eV": 5.62, "band_gap_with_spin_orbit_eV": 5.6, "least_direct_gap_with_spin_orbit_eV": 5.6}, "ground_state": {"method": "r²SCAN", "program": "dft", "energy_above_hull_meV_per_atom": 68, "band_gap_eV": 4.46, "band_gap_with_spin_orbit_eV": 4.44, "magnetic_order": "none"}, "notes_on_the_results": {"notes": ["The valence bands are as high at Γ, to within 0.01 eV.", "The remaining notes are on the crystal's structure and ground state.", "The crystal's relaxation moved far from the starting structure."], "on_the_method": {"known_error": "In our tests on 35 oxides of early transition metals to which it gave over 4 eV, HSE06's gap was always wider than the measured one, mostly an edge of absorption, by 1.0 eV on average."}}, "run_times": {"this_property": ["HSE06 single point with band energies, 2 runs (26 atoms): 19 s (9 k-points, bands at 1 k-point) and 35 s (12 k-points, bands at 4 k-points) on 16 vCPUs.", "HSE06+SOC single point with band energies (26 atoms, 9 k-points, bands at 1 k-point): 72 s on 32 vCPUs (AMD EPYC).", "Together these used 53 vCPU-minutes."]}}